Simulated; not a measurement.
{"formula": "TaNbMo2", "space_group": "P4/mmm", "property": "plasma frequency and Fermi velocity", "method": {"name": "r²SCAN", "program": "The DFT code and BoltzTraP2 26.3.1", "known_error": "In our tests on 28 metals, its plasma frequencies missed the measured ones by 13% in the median and were mostly too high, most of all in the magnets Fe and FeSn, at 1.7 and 2.6 times the measured."}, "notes": ["BoltzTraP2 interpolated the bands from 273 irreducible k-points. The sums over the Fermi surface are at 300 K, without spin–orbit coupling. The plasma frequency is Drude's, unscreened. All electrons are taken to have one mean free path λ, which isn't calculated. Correlations that make electrons heavier are left out."], "values": {"plasma_frequency_eV": 8.18, "rms_fermi_velocity_1e5_m_per_s": 8.91, "resistivity_times_mean_free_path_1e-16_ohm_m2": 6.79, "lowest_plasma_frequency_eV": 8.12, "highest_plasma_frequency_eV": 8.29, "resistivity_times_mean_free_path_along_best_axis_1e-16_ohm_m2": 6.64, "resistivity_times_mean_free_path_along_worst_axis_1e-16_ohm_m2": 6.87}, "structure": {"cell": {"a": 4.551, "c": 3.216}, "sites": [["Ta", "1a", 0, 0, 0], ["Nb", "1c", 0.5, 0.5, 0], ["Mo", "2e", 0, 0.5, 0.5]], "relaxed_in": "r²SCAN", "starting_structure": "a calculated one from the Alexandria database"}, "ground_state": {"method": "r²SCAN", "program": "dft", "energy_above_hull_meV_per_atom": 2, "magnetic_order": "none"}, "notes_on_the_results": {"notes": ["The plasma frequency is 8.12 eV in the ab plane and 8.29 along c, with a root mean square of 8.18. On their own k-mesh, these sums have 0.54 states per eV and atom at the Fermi level.", "The resistivity times λ is 6.87 × 10⁻¹⁶ Ω m² in the ab plane and 6.64 along c, with a harmonic mean of 6.79."]}, "run_times": {"this_property": ["r²SCAN single point with band energies, 3 runs (4 atoms, 648 k-points): from 9 s (bands at 110 k-points) to 14 s (bands at 320 k-points) on 4 vCPUs (AMD EPYC), summing to 35 s.", "BoltzTraP2, band interpolation and Boltzmann transport, 2 runs (4 atoms): 14 s (6 bands, 110 irreducible k-points) and 15 s (7 bands, 273 irreducible k-points) on 4 vCPUs (AMD EPYC).", "Together these used 4.3 vCPU-minutes."]}}